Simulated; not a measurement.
{"formula": "CaZnVF6", "space_group": "P-31c", "property": "refractive index and optical absorption", "method": {"name": "r²SCAN+U by independent particles, moved to HSE06's gap, without excitons, local fields, phonons or spin–orbit coupling", "program": "dft", "known_error": "We have no test on magnets, and in our tests on 54 other crystals with direct gaps over 1.2 eV, it missed the refractive index measured below the gap by 3% on average."}, "notes": ["In a magnet one shift for all transitions is crude, and those within an ion's own shell, which colour many such crystals, are missing.", "The onsets share the error of HSE06's gap. In our tests on 44 magnetic insulators of 3d metals, HSE06 missed the measured gap, mostly an edge of absorption, by 0.7 eV on average, and was usually too wide.", "The remaining notes are on the crystal's structure and ground state.", "In our tests on five chlorides and bromides, the gap in r²SCAN with a U was up to 1.5 eV too narrow. We have tested no fluoride, whose gap may be several eV too narrow.", "r²SCAN+U can choose the wrong magnetic order, or give one to a crystal that really has none."], "caution": "The crystal's structure or ground state is in some doubt; see the notes after the results.", "values": {"refractive_index_at_long_wavelengths": 1.49, "electronic_permittivity": 2.21, "refractive_index_at_589_nm": 1.5, "refractive_index_at_589_nm_by_polarisation": {"across c": 1.5, "along c": 1.49}, "birefringence_at_long_wavelengths": 0.013, "birefringence_at_589_nm": 0.013, "abbe_number": 74, "onset_of_direct_absorption_at_1_per_μm_eV": 6.22, "onset_above_band_gap_eV": 3.14, "onset_of_direct_absorption_at_10_per_μm_eV": 8.83, "direct_absorption_at_589_nm_per_μm": 0, "efficiency_of_an_ideal_solar_cell_0.5_μm_thick_by_direct_absorption_percent": 0.2}, "structure": {"cell": {"a": 5.331, "c": 9.693}, "sites": [["Ca", "2b", 0, 0, 0], ["Zn", "2c", "1/3", "2/3", 0.25], ["V", "2d", "2/3", "1/3", 0.25], ["F", "12i", 0.0074, 0.3512, 0.1367]], "relaxed_in": "r²SCAN+U (U = 1 eV on V)", "starting_structure": "a calculated one from the Alexandria database"}, "ground_state": {"method": "r²SCAN+U", "program": "dft", "energy_above_hull_meV_per_atom": 27, "magnetic_order": "ferromagnetic", "kind_of_order_is_decided_in_this_method": false}, "notes_on_the_results": {"notes": ["Every transition is moved up by 1.06 eV, which makes the least direct gap 3.10 eV, as in HSE06. The band gap in HSE06 is 3.08 eV, and without phonons nothing is absorbed between the two.", "The transition across r²SCAN+U's least direct gap, at Γ, is forbidden or nearly so: its Kane energy 2|p|²/m is under 0.01 eV. No transition at that point up to 3.0 eV higher has a mean Kane energy of 1 eV.", "Direct absorption that is under 1 per μm, but can still matter in a thick piece, begins at the least direct gap of 3.10 eV.", "Some polarisation reaches 1 per μm at 5.02 eV, and each has done so by 5.22 eV. But they don't all reach it at once until 6.22 eV. By axis, it is first reached at 5.22 eV across c and 5.02 eV along c.", "Up to 10 eV, the mean ε₂, smoothed by 0.1 eV, has a peak of 0.23 at 6.4 eV.", "Sunlight (AM1.5G) offers 1.5 mA/cm² above the band gap of 3.08 eV, of which a film 500 nm thick on a mirror, with no reflection at its front, absorbs 0.1. With only the radiative loss of a perfect absorber with that gap, a film's efficiency would be 0.2%.", "The remaining notes are on the crystal's structure and ground state.", "The magnetic order is undecided, since the lowest states are too close to rank with confidence.", "The gap depends on the order: in r²SCAN+U and on the same k-points, another state, with opposed spins and no net moment, has a gap that is 0.09 eV wider."]}, "run_times": {"this_property": ["HSE06 single point with band energies (18 atoms, 48 k-points, bands at 2 k-points, spin-polarised): 52 s on 16 vCPUs (AMD EPYC).", "r²SCAN+U single point with independent-particle optics (18 atoms, 196 k-points, 153 bands, k·p interpolation between the k-points, spin-polarised): 48 s on 16 vCPUs (AMD EPYC).", "r²SCAN+U single point with independent-particle optics (18 atoms, 196 k-points, 1 k-point for the optics, 46 empty bands, spin-polarised): 25 s on 16 vCPUs (AMD EPYC).", "Together these used 33 vCPU-minutes."]}}